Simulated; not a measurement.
{"formula": "C14H13ClCuN2O6", "space_group": "P-1", "property": "Bader charges", "method": {"name": "r²SCAN+rVV10, with Bader's analysis of the density", "program": "our DFT code", "known_error": "In our tests on over 100 crystals, our DFT code's and VASP's mean charges of an element differed by 0.01 e in the median, and by about 0.3 e at most, in perchlorates, where our DFT code's match a calculation with all the electrons."}, "notes": ["Sites are numbered by element in the order of the structure's list, and are given only where an element's atoms differ by 0.05 e or more.", "A Bader charge is not an oxidation state: in a salt it's usually smaller, and in an alloy it also counts how the atoms share the space.", "Our own script averages the atoms' charges, and gives any maximum of the density on a bond between two like atoms of a non-metal or metalloid to those atoms.", "The remaining notes are on the crystal's structure and ground state.", "r²SCAN binds monovalent Cu in oxides too weakly against divalent Cu and the metal, by about 0.1 eV for each Cu atom in our test against measurement. So it makes Cu₂O unstable against CuO and Cu, though the real one is stable. r²SCAN binds monovalent Cu in halides too weakly against divalent Cu and the metal, by 0.3 to 0.5 eV for each Cu atom in our tests against measurement. So it makes the real CuCl, CuBr and CuI unstable, and halides with less Cu too stable.", "Without a U, the gap in r²SCAN+rVV10 of a compound with moments on an open d shell can be several times too narrow.", "r²SCAN+rVV10 can choose the wrong magnetic order, or give one to a crystal that really has none."], "caution": "The crystal's structure or ground state is in some doubt; see the notes after the results.", "values": {"mean_charges_e": {"N": -1.33, "H": 0.24, "Cu": 1.11, "C": 0.46, "O": -1.23, "Cl": -0.63}, "charges_of_unlike_sites_e": {"H1": 0.13, "H2": 0.09, "H3": 0.63, "H4": 0.14, "H5": 0.66, "H6": 0.09, "H7": 0.13, "H8": 0.16, "H9": 0.11, "H10": 0.08, "H11": 0.65, "H12": 0.12, "H13": 0.09, "C1": -0.03, "C2": 0.5, "C3": -0.01, "C4": 0.5, "C5": -0.01, "C6": 1.69, "C7": 0.55, "C8": 0.0, "C9": 0.55, "C10": -0.02, "C11": 0.52, "C12": 0.0, "C13": 0.5, "C14": 1.73, "O1": -1.17, "O2": -1.23, "O3": -1.24, "O4": -1.18, "O5": -1.28, "O6": -1.26}, "mean_basin_volumes_Å3": {"N": 12.3, "H": 4.9, "Cu": 11.5, "C": 8.8, "O": 16.1, "Cl": 32.3}}, "structure": {"cell": {"a": 7.613, "b": 7.785, "c": 14.531, "alpha": 83.54, "beta": 85.78, "gamma": 56.04}, "sites": [["N", "2i", 0.1377, 0.1915, 0.1093], ["N", "2i", 0.2488, 0.0338, 0.3742], ["H", "2i", 0.0358, 0.675, 0.1448], ["H", "2i", 0.1448, 0.9466, 0.8216], ["H", "2i", 0.2003, 0.5877, 0.7584], ["H", "2i", 0.202, 0.3026, 0.4146], ["H", "2i", 0.1959, 0.257, 0.7306], ["H", "2i", 0.2275, 0.6429, 0.338], ["H", "2i", 0.2595, 0.7121, 0.0206], ["H", "2i", 0.26, 0.8528, 0.6324], ["H", "2i", 0.2988, 0.6312, 0.5107], ["H", "2i", 0.348, 0.6856, 0.8532], ["H", "2i", 0.3547, 0.7692, 0.1861], ["H", "2i", 0.4022, 0.1909, 0.0654], ["H", "2i", 0.4836, 0.5939, 0.3206], ["Cu", "2i", 0.2098, 0.1232, 0.2419], ["C", "2i", 0.0161, 0.2816, 0.9265], ["C", "2i", 0.0458, 0.7796, 0.9131], ["C", "2i", 0.1096, 0.7369, 0.0047], ["C", "2i", 0.1811, 0.7889, 0.8348], ["C", "2i", 0.2038, 0.256, 0.9505], ["C", "2i", 0.2099, 0.2338, 0.6004], ["C", "2i", 0.225, 0.1549, 0.4389], ["C", "2i", 0.23, 0.0944, 0.5325], ["C", "2i", 0.2595, 0.2091, 0.0432], ["C", "2i", 0.2579, 0.9028, 0.5597], ["C", "2i", 0.2785, 0.848, 0.3995], ["C", "2i", 0.2812, 0.7791, 0.4923], ["C", "2i", 0.3144, 0.7171, 0.3236], ["C", "2i", 0.3359, 0.2927, 0.8803], ["O", "2i", 0.1415, 0.7383, 0.7509], ["O", "2i", 0.1805, 0.1759, 0.6862], ["O", "2i", 0.2216, 0.3831, 0.5787], ["O", "2i", 0.2488, 0.8404, 0.2373], ["O", "2i", 0.2718, 0.3471, 0.7972], ["O", "2i", 0.5004, 0.7259, 0.0939], ["Cl", "2i", 0.3299, 0.3259, 0.2418]], "relaxed_in": "r²SCAN+rVV10", "starting_structure": "a measured one from the Crystallography Open Database"}, "ground_state": {"method": "r²SCAN+rVV10", "program": "our DFT code", "energy_above_hull_meV_per_atom": 214, "magnetic_order": "ferromagnetic", "kind_of_order_is_decided_in_this_method": false}, "notes_on_the_results": {"notes": ["The remaining notes are on the crystal's structure and ground state.", "Its volume ends 6% smaller than in the measured structure from which it began. The calculation leaves out thermal and zero-point expansion.", "The magnetic order is undecided, since the lowest states are too close to rank with confidence. The spins lie 7.2 Å or more apart and hardly couple, so they would be paramagnetic at all but the lowest temperatures.", "The gap depends on the order: in r²SCAN+rVV10 and on the same k-points, another state, with opposed spins and no net moment, has a gap that is 0.09 eV wider."]}, "run_times": {"this_property": ["Our DFT code, r²SCAN+rVV10 single point with Bader charges (74 atoms, 80 k-points, spin-polarised): 1.8 min on 16 vCPUs (AMD EPYC)."]}}